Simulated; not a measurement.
{"formula": "SrZrGe2O7", "space_group": "C2", "property": "surface energy and band edges", "of": {"face": "(1 1 -1)", "terminations": ["O, with O at 0.72 Å, Ge (out of GeO) at 1.25 Å and Sr at 1.49 Å beneath it as cut", "O (out of GeO), with GeO at 1.66 Å beneath it as cut"]}, "method": {"name": "r²SCAN on a slab, with HSE06 for the band edges that are marked so", "program": "dft", "known_error": "We haven't tested such a face's values against measurement."}, "notes": ["The cut isn't flat, but goes round some atoms.", "The cut breaks 10.2 Sr–O (2.41 to 2.99 Å) and 7.6 Zr–O (2.06 to 2.09 Å) bonds per nm², for the two new faces together.", "The slab's two sides differ, so its energy and stress are their means, and any pair of numbers is in the order of the terminations.", "The slab is bare and stoichiometric. A learned potential (PET-OMat) chose its cut and starting positions, from which r²SCAN relaxed it, with its middle held. A reconstruction may have been missed.", "The remaining notes are on the crystal's structure and ground state.", "The gap in r²SCAN is typically 20 to 30% too narrow, by our tests."], "caution": "Some of these results are doubtful; see the notes after them.", "values": {"mean_surface_energy_J_per_m2": 1.36, "ionisation_energy_eV": null, "electron_affinity_eV": null, "mean_tensile_surface_stress_averaged_over_directions_N_per_m": 2.9, "outer_atoms_move_out_from_slab_middle_A": [{"O": -1.5}, {"O": -0.12}]}, "structure": {"cell": {"a": 7.211, "b": 8.888, "c": 4.859, "beta": 100.09}, "sites": [["Sr", "2a", 0, 0, 0], ["Zr", "2a", 0, 0.5952, 0], ["Ge", "4c", 0.2166, 0.2725, 0.4275], ["O", "2b", 0, 0.1961, 0.5], ["O", "4c", 0.1225, 0.7788, 0.2642], ["O", "4c", 0.1776, 0.4395, 0.2353], ["O", "4c", 0.2182, 0.6301, 0.7848]], "relaxed_in": "r²SCAN", "starting_structure": "a calculated one from the Open Quantum Materials Database", "slab": {"atoms": 55, "thickness_A": 19.5, "surface_cell": {"a": 5.72, "b": 7.09, "gamma": 104.0}}}, "ground_state": {"method": "r²SCAN", "program": "dft", "energy_above_hull_meV_per_atom": 12, "magnetic_order": "none"}, "notes_on_the_results": {"notes": ["Once relaxed, the slab seems to have an electric field inside, which tilts its levels from one face to the other. So its levels are unreliable, and aren't given as values.", "Relaxing moves O atoms by up to 2.3 Å, so the values are of a face that has rearranged, and may no longer end as it was cut.", "The slab has a gap of at most 1.1 eV, because its faces have states of their own or charge passes between them. Moments or a larger reconstruction could widen the gap and lower the energy.", "Another cut of this face gives 1.33 J/m², as the mean of its two sides."]}, "run_times": {"this_property": ["The learned potential PET-OMat, first guess at the structure, which DFT may not use (11 atoms): 17 s on 4 vCPUs (AMD EPYC).", "The learned potential PET-OMat, screening and relaxations of candidate slabs, 5 runs (at most 128 atoms): from 2.4 min (1 face) to 11 min (12 faces) on 16 vCPUs (AMD EPYC), summing to 23 min.", "r²SCAN single point, 27 runs: from 13 s (22 atoms, 54 k-points) to 12 min (132 atoms, 30 k-points, cell with vacuum) on 16 vCPUs, summing to 40 min.", "r²SCAN single point, 10 runs: from 12 s (11 atoms, 90 k-points) to 71 s (44 atoms, 10 k-points, cell with vacuum) on 4 vCPUs, summing to 4.8 min.", "r²SCAN relaxation in a fixed cell, 2 runs (cell with vacuum): 2.2 min (33 atoms, 9 k-points, 6 steps) and 2.9 min (44 atoms, 8 k-points, 8 steps) on 4 vCPUs (Intel Xeon Platinum 8488C).", "r²SCAN relaxation in a fixed cell, 7 runs (cell with vacuum): from 16 s (33 atoms, 8 k-points, 7 steps) to 65 s (66 atoms, 8 k-points, 9 steps) on 16 vCPUs (AMD EPYC), summing to 4.8 min.", "r²SCAN single point with band energies, 4 runs (cell with vacuum): from 59 s (55 atoms, 15 k-points, bands at 22 k-points) to 84 s (55 atoms, 20 k-points, bands at 29 k-points) on 16 vCPUs (AMD EPYC), summing to 4.9 min.", "r²SCAN single point with band energies, 2 runs (11 atoms, bands at 1 k-point): 8 s (36 k-points) and 10 s (54 k-points) on 4 vCPUs (AMD EPYC).", "HSE06 single point with band energies (11 atoms, 36 k-points, bands at 1 k-point): 14 s on 16 vCPUs (AMD EPYC).", "HSE06 single point, 4 runs (cell with vacuum): from 47 s (33 atoms, 6 k-points) to 78 s (44 atoms, 6 k-points) on 16 vCPUs (AMD EPYC), summing to 4.0 min.", "Together these used 21 vCPU-hours.", "These runs were for 8 cuts of its faces together."]}}